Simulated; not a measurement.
{"formula": "Sb2Se3", "space_group": "Pnma", "property": "relaxed structure and formation energy", "method": {"name": "r²SCAN+rVV10", "program": "dft", "known_error": "On crystals of molecules or chains in our tests, it missed measured formation enthalpies by 0.07 eV per atom and volumes by 3% on average. Its competing phases and elements may have used any of our builds. Put on one zero, their energies agreed within 0.13 meV per atom in nine of ten, but about one magnetic run in fifty ended in another state."}, "notes": ["The values with spin–orbit coupling rest on a further run, with no atom moved. All the others leave it out.", "The hull is built from a list of measured and predicted phases of these elements, in the same method. Most of those were relaxed by a learned potential and then loosely by DFT, which in a few left the potential's cell as it was.", "A label such as Sb1 counts that element's sites, in the structure's order.", "A crystal with this formula and space group has been made, but this one began from another, predicted structure, and needn't have the same arrangement of atoms.", "The formation energy is relative to rhombohedral Sb and trigonal Se.", "Without spin–orbit coupling, a narrow gap in r²SCAN+rVV10 of a compound of Sb, Te, Hg or Tl can be too wide as well as too narrow."], "caution": "Some of these results are doubtful; see the notes after them.", "structure": {"cell": {"a": 12.557, "b": 3.818, "c": 12.446}, "sites": [["Sb", "4c", 0.034, 0.25, 0.2383], ["Sb", "4c", 0.2453, 0.25, 0.442], ["Se", "4c", -0.015, 0.25, 0.6163], ["Se", "4c", 0.1109, 0.25, 0.961], ["Se", "4c", 0.2404, 0.25, 0.2336]], "relaxed_in": "r²SCAN+rVV10", "before_relaxation": {"source": "a calculated one from the Materials Project", "space_group": "Pnma", "cell": {"a": 12.823, "b": 3.808, "c": 15.056}, "sites": [["Sb", "4c", 0.0149, 0.25, 0.2386], ["Sb", "4c", 0.1871, 0.25, 0.4427], ["Se", "4c", 0.0397, 0.25, 0.6483], ["Se", "4c", 0.1789, 0.25, 0.9826], ["Se", "4c", 0.2122, 0.25, 0.27]]}}, "values": {"formation_energy_eV_per_atom": -0.222, "energy_above_hull_meV_per_atom": 67, "cohesive_energy_eV_per_atom": 2.96, "band_gap_eV": 0.61, "gap_is_direct": true, "least_direct_gap_eV": 0.61, "density_g_per_cm3": 5.35, "volume_Å3_per_atom": 29.83, "magnetic_order": "none", "formation_energy_with_spin_orbit_eV_per_atom": -0.217, "band_gap_with_spin_orbit_eV": 0.54, "least_direct_gap_with_spin_orbit_eV": 0.54, "dimensions_of_bonding": 1, "is_polar": false, "nearest_neighbours_Å": {"Sb–Se": 2.59}, "neighbours": {"Sb1": "3 Se (1 at 2.59 and 2 at 2.64 Å) [SbSe₃ trigonal pyramid]", "Sb2": "3 Se (1 at 2.59 and 2 at 2.64 Å) [SbSe₃ trigonal pyramid]", "Se1": "2 Sb at 2.64 Å (93° apart)", "Se2": "2 Sb at 2.64 Å (93° apart)", "Se3": "2 Sb at 2.59 Å (90° apart)"}, "shortest_distances_of_other_pairs_Å": {"Sb–Sb": 3.67}, "lowest_mixture_of_other_formulas": [{"formula": "SbSe2", "space_group": "C2/m", "share_of_atoms": 0.514, "formation_energy_eV_per_atom": -0.242, "structure_is_by_analogy": true}, {"formula": "Sb8Se9", "space_group": "R-3m", "share_of_atoms": 0.486, "formation_energy_eV_per_atom": -0.235, "structure_is_by_analogy": true}], "energy_above_that_mixture_meV_per_atom": 17}, "measured": ["Measured: band gap 1.2 eV (300 K).", "Measured: band gap 1.2 eV (orthorhombic, 0 K, approximate).", "Measured: band gap 1.2 eV (orthorhombic).", "Measured: cohesive energy 2.82 eV per atom (heats of formation).", "Measured: density 5.81 g/cm³ (orthorhombic, 298 K).", "Measured: density 5.81 g/cm³ (orthorhombic).", "Measured: density 5.84 g/cm³ (orthorhombic).", "Measured: formation enthalpy -128.7 kJ/mol (298.15 K, weighted average of two determinations, calorimetry).", "Measured: formation enthalpy -128 kJ/mol (at 298.15 K, by direct synthesis calorimetry).", "Measured: formation enthalpy -128.7 kJ/mol, or -0.26678 eV/atom (298.15 K).", "Measured: smallest direct gap 1.17 eV (orthorhombic, 298 K).", "Measured: volume 27.09 Å³/atom (diffraction).", "Measured: volume 26.92 Å³/atom (diffraction)."], "notes_on_the_results": {"notes": ["DFT reaches this structure both by itself and after a learned potential has taken the relaxation's first steps. No distortion of lower symmetry was looked for, except any that an order of spins or orbitals brings, so the crystal may be unstable against one.", "With a gap as narrow as this crystal's, r²SCAN+rVV10 can put the wrong valley lowest, as it does in Ge.", "The crystal's relaxation moved far from the starting structure.", "Through its 3 Se, each Sb shares corners with 3 Sb (Sb–Se–Sb 90 to 93°).", "The strongest bonds, judged by their lengths, form chains, and the shortest contact between those is Se–Se at 3.49 Å.", "The crystal lies 67 meV per atom above another structure of this formula, a measured one (COD 1537807) in space group Pnma too but with its atoms arranged differently. That structure has a formation energy of −0.289 eV per atom and 27.5 Å³ per atom, and is listed with 20 atoms in its primitive cell. On its own mesh of k-points, that structure's gap is 1.1 eV in r²SCAN+rVV10.", "No moments survive from a start with parallel spins.", "The band gap is direct, at Γ."]}, "run_times": {"relaxation_and_ground_state": ["The learned potential PET-MAD, first guess at the structure, which DFT may not use (20 atoms): 13 s on 4 vCPUs (AMD EPYC).", "r²SCAN+rVV10 single point (20 atoms, 20 k-points, spin-polarised): 13 s on 16 vCPUs (AMD EPYC).", "r²SCAN+rVV10 single point, 2 runs (20 atoms): 22 s (24 k-points) and 33 s (12 k-points, spin-polarised) on 4 vCPUs (AMD EPYC).", "r²SCAN+rVV10 relaxation, 4 runs (20 atoms): from 14 s (20 k-points, 6 steps) to 35 s (32 k-points, 10 steps) on 16 vCPUs (AMD EPYC), summing to 92 s.", "r²SCAN+rVV10 single point with band energies, 2 runs (20 atoms, 40 k-points): 12 s (bands at 4 k-points) and 27 s (bands at 74 k-points) on 16 vCPUs (AMD EPYC).", "r²SCAN+rVV10+SOC single point with band energies (20 atoms, 24 k-points, bands at 11 k-points): 34 s on 16 vCPUs (AMD EPYC).", "Together these used 52 vCPU-minutes."]}}